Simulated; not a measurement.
{"formula": "CsSb2F7", "space_group": "C2/c", "property": "orbital make-up of the electronic states", "method": {"name": "r²SCAN, with Löwdin's projections of the states", "program": "our DFT code", "known_error": "In our tests on 61 crystals, our DFT code and VASP agreed within 0.05 eV on a centre and 1 point on a share nine times in ten, but another choice of orbitals often changes a share by 10 to 60% of itself, and typically moves a centre by 0.1 eV, or by 0.3 for an early metal's d and 0.7 for a metal's p."}, "notes": ["Our DFT code projects the states on free atoms' orbitals, made orthogonal by Löwdin's method, and our own script averages over energy, so counts and shares are approximate.", "A shell's centre is the mean energy of the middle 80% of its filled states, over all its element's atoms, and its marks are the means around their 10% and 90% points. Its count includes its share of the bonds, so a formally empty shell has one too.", "What a shell has below the lowest energy that is counted, as in the 2s bands of N, O and F, is left out, so its count can be short.", "Energies are from the valence-band top, and states are counted down to −12 eV, or −17 for Cs 5p and Sb 5s. A shell may have gaps between its marks, so its centre is a mean and needn't be a level. Weight in a distant band can pull a mark far out, and the centre too.", "The shares of the highest filled and the lowest empty state are means over any states that are degenerate with them. Those within 0.3 eV can differ, since a flatter band nearby can outweigh that state.", "The rest of the states lies in shells that aren't named, such as most elements' outer s, or in no orbital, as between the atoms. Most metals' empty p shells aren't projected on, so their neighbours' counts and shares take in part of that weight.", "The empty d shell of Cs isn't projected on, so the other atoms' shares take in part of that weight.", "These states are calculated without spin–orbit coupling, which would split Cs 5p and Sb 5p.", "The remaining notes are on the crystal's structure and ground state.", "The gap of a halide in r²SCAN is typically 25 to 35% too narrow, by our tests."], "structure": {"cell": {"a": 19.306, "b": 6.877, "c": 5.516, "beta": 90.44}, "sites": [["Cs", "4c", 0.25, 0.25, 0], ["Sb", "8f", 0.0814, 0.2324, 0.5332], ["F", "4e", 0, 0.9203, 0.25], ["F", "8f", 0.0814, 0.3799, 0.8369], ["F", "8f", 0.1316, 0.0198, 0.6961], ["F", "8f", 0.1777, 0.3317, 0.4955]], "relaxed_in": "r²SCAN", "starting_structure": "a measured one from the Crystallography Open Database"}, "values": {"filled_shells": {"Cs 5p": {"electrons_per_atom": 6.0, "centre_eV": -5.6, "lower_mark_eV": -5.9, "upper_mark_eV": -4.2}, "Sb 5s": {"electrons_per_atom": 1.6, "centre_eV": -4.96, "lower_mark_eV": -8.3, "upper_mark_eV": -0.3}, "Sb 5p": {"electrons_per_atom": 1.2, "centre_eV": -3.49, "lower_mark_eV": -5.1, "upper_mark_eV": -0.4}, "F 2p": {"electrons_per_atom": 5.6, "centre_eV": -3.17, "lower_mark_eV": -5.4, "upper_mark_eV": -1.8}}, "shares_within_0.3_eV_of_the_valence_band_top_percent": {"F 2p": 47, "Sb 5s": 33, "Sb 5p": 17, "the rest": 2}, "shares_within_0.3_eV_of_the_conduction_band_bottom_percent": {"Sb 5p": 76, "F 2p": 13, "Sb 5s": 1, "the rest": 11}, "shares_of_the_highest_filled_state_percent": {"F 2p": 45, "Sb 5s": 34, "Sb 5p": 19, "the rest": 1}, "shares_of_the_lowest_empty_state_percent": {"Sb 5p": 75, "F 2p": 13, "the rest": 12}}, "ground_state": {"method": "r²SCAN", "program": "our DFT code", "energy_above_hull_meV_per_atom": 0, "magnetic_order": "none"}, "notes_on_the_results": {"notes": ["The highest energy at which Cs 5p holds most of the states is −5.36 eV, and the next band begins 0.05 eV above that."]}, "run_times": {"this_property": ["Our DFT code, r²SCAN single point with density of states (20 atoms, 80 k-points, 810-point k-mesh for the density of states): 58 s on 16 vCPUs (AMD EPYC)."]}}